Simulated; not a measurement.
{"series": "Guests put into the same voids of amorphous Ti₃₅Al₁₅N₅₀, in which only the guest changes", "guest": "Hf", "host": "amorphous Ti₃₅Al₁₅N₅₀", "what": "One extra Hf atom, put in turn into each cell's roomiest void and the roomiest that lies 4.5 Å or more from that, and the lowest way that was found out of the place in which it comes to rest. That can be the site of a host atom, which it has pushed away. These are single hops, often uphill or with neighbours moving too, and not a path across the film.", "method": "Plane-wave PAW DFT in our DFT code, in neutral cells at the host's own lattice, with a Gaussian smearing of 0.1 eV and no vibrational terms. r²SCAN relaxed the atoms to about 0.025 eV/Å, and ran climbing-image elastic bands to 0.06, at the one k-point (¼, ¼, ¼) and without the program's default test that a top has only one unstable direction. Its energies are single points with a search for lower electronic states, on a shifted 2×2×2 mesh, with a smooth cutoff centred on 510 eV, and are extrapolated to no smearing. PBEsol and RPBE have the same structures, scaled to the host's volume in that functional, with no relaxation or search of their own, so a very low barrier can come out negative. They start from r²SCAN's state, or for a foreign guest from V to Ni afresh, with a moment on it.", "search": "The learned potential PET-MAD-S 1.6 let the guest fall, up to six times, to any lower state that it found within 2 Å or behind a barrier under 0.3 eV. It then pulled it in up to 16 directions until it rested in a well 2 Å or more away, and relaxed up to six of those paths. r²SCAN ran up to four of the lowest. From r²SCAN's start, another learned potential then made bands to up to 32 points around the guest, and r²SCAN ran up to three of the lowest. Where r²SCAN met a lower start, both searches proposed again from there, for up to six rounds in all. r²SCAN's lowest band from the last start that moves the guest 1.8 Å or more is given, with any that ends in a well preferred. In 1 of the voids a like guest's result pointed to a much lower path or site, so its path, or its whole structure with this guest in its place, was tried too, with more rounds from any lower start. ", "definitions": "The solution energy is the cell's with the guest, less the host's and that of an atom of the guest's element. Where the host relaxed to a lower state once the guest was taken out, that state is the reference (host_settled_by_eV). The barrier is the path's top over its start, and the top over the element is the sum of those two. Any settling of the glass along the path counts in its top and end. Where the guest's resting place includes the chief moves of a still lower state, which the same cell reached once a guest was taken out in another run, that one is the reference (host_settled_in_another_run_by_eV). An element's reference is its crystal, relaxed in each functional: hexagonal close-packed Hf. A rate is (kT/h) exp(−barrier/kT), with that prefactor assumed, for a guest that is already at the start. It ignores the hop back, and so is no rate of diffusion. Neighbours lie within 0.45 Å of the sum of the two covalent radii. Charges and volumes are Bader's, and are null where the program warned of unstable basins at or beside the guest, and for Be, whose charges proved erratic. Moments are Hirshfeld's, and in a host that is otherwise no magnet a small one on the cell alone may be an artefact. atoms_near lists those within 3.6 Å of the guest, by their x, y and z from it in Å. band is at the one k-point, and gives each image's distance of the guest from its start in Å, and its energy in eV. Of the other bands, an unfinished one was usually stopped as too high, so its top is no saddle, and one to no well ends under 0.05 eV below its top. band's_warnings are the program's own codes. estimated_change_at_a_relaxed_volume_eV comes from the pressures and the bulk modulus, and isn't included in any value.", "lab_check": "This missed its check. It rests on three loose measurements of Cu's activation energy, with a mark of 25% on average. The last probably includes the energy of solution, and our mean top over the element is 58% under it. We found no value that we could use for amorphous Ta–N, Ta–Si–N, Ti–Si–N, W–N or a carbide. In 32 scored cases in metallic glasses the same barrier was on average 53% off, and too low in all. So these single hops' barriers and rates shouldn't be taken for those of long-range diffusion. No solution energy was checked.", "known_errors": "Sites differ, so in nitrides and carbides a case's mean solution energy has a standard error of about 0.24 eV (34% of its typical size), and its mean barrier one of 0.23 eV (18%). In other hosts those are 0.16 eV (26%) and 0.18 eV (16%). A missed path leaves a barrier too high, and a missed site leaves a solution energy too high and usually its barrier too low. A settling of the glass that no run exposed counts as binding, and leaves a solution energy too low. The later rounds of the search lowered the first round's top by over 0.1 eV in 161 of 791 voids. In 5% of hops the motion across the top is chiefly the host's, so the barrier of the guest's own step may differ. In 15 cases, a search twice as hard from another seed moved 90 solution energies by a mean of 0.24 eV (31% of their mean size): 22 down and 14 up by over 0.1 eV, and at worst by 2.0. It moved 88 barriers by a mean of 0.29 eV (22% of their mean size): 22 down and 24 up by over 0.1 eV, and at worst by 2.5. It moved those 15 cases' mean barriers by a mean of 0.16 eV (12% of their mean size). Going from the one k-point to the mesh moved 1309 barriers of voids and vacancies by a mean of 0.05 eV (5% of their mean size), and a 3×3×3 mesh then moved 16 voids' barriers by a mean of 0.02 eV (1% of their mean size). VASP's r²SCAN, on the same structures, differed from 23 barriers by a mean of 0.005 eV (0.5% of their mean size). The test of a top's order left 13 voids' barriers unchanged, 12 of them in metallic glasses. Three more, in trial cells of nitrides, gave no comparison, as the repeat found a lower start. No larger cell was tried.", "the_host": {"cells": "3 periodic cells with no surface, chosen from four or five for a low energy and no strong Bragg peak, though so small a cell can be partly ordered or demixed. Learned potentials quenched them from the melt (NEP89, under 1 GPa, at about 400 K/ps; PET-MAD-S 1.6 at about 200 K/ps), with springs to keep hot anions from pairing. The learned PET-MAD-S 1.6 annealed each briefly and kept whichever of 430 or more local disturbances, swaps of unlike atoms among them, lowered it, and r²SCAN relaxed it to about zero stress. Such a glass can still settle further, and a deposited film can be more porous, less pure or crystalline.", "atoms_in_a_cell": {"Al": 18, "N": 60, "Ti": 42}, "in_r²SCAN_without_spin": {"density_g_cm3": 4.16, "one_cell's_rough_bulk_modulus_GPa": 170, "states_at_the_Fermi_level_per_eV_and_atom": 0.29, "mean_Bader_charges_e": {"Al": 2.34, "N": -1.94, "Ti": 1.77}}}, "over_the_voids": {"solution_energy_eV": {"count": 6, "mean": {"PBEsol": -1.79, "RPBE": -1.04}, "r²SCAN's_range": [-2.08, -0.21], "r²SCAN's_standard_error": 0.26, "methods'_agreement_beyond_0.05_eV": {"on_each_member's_sign": {"agree": 6, "disagree": 0}, "on_each_pair's_order": {"agree": 13, "disagree": 1, "too_close_to_tell": 1}}}, "barrier_eV": {"count": 6, "mean": {"r²SCAN": 1.96, "PBEsol": 1.86, "RPBE": 1.79}, "r²SCAN's_range": [1.31, 2.71], "r²SCAN's_standard_error": 0.23, "methods'_agreement_beyond_0.05_eV": {"on_each_member's_sign": {"agree": 6, "disagree": 0}, "on_each_pair's_order": {"agree": 13, "disagree": 1, "too_close_to_tell": 1}}}, "top_over_the_element_eV": {"count": 6, "mean": {"PBEsol": 0.08, "RPBE": 0.75}, "r²SCAN's_range": [-0.29, 1.64], "r²SCAN's_standard_error": 0.32, "methods'_agreement_beyond_0.05_eV": {"on_each_member's_sign": {"agree": 2, "disagree": 2, "too_close_to_tell": 2}, "on_each_pair's_order": {"agree": 13, "disagree": 1, "too_close_to_tell": 1}}}}, "voids": [{"cell": 1, "doubts": ["Some of these results are doubtful; see the notes after them."], "solution_energy_eV": {"r²SCAN": -1.51, "PBEsol": -1.74, "RPBE": -1.12}, "barrier_eV": {"r²SCAN": 2.1, "PBEsol": 1.74, "RPBE": 1.89}, "top_over_the_element_eV": {"r²SCAN": 0.6, "PBEsol": 0.0, "RPBE": 0.77}, "end_over_start_eV": {"r²SCAN": 0.76, "PBEsol": 0.46, "RPBE": 0.65}, "log10_of_the_hop's_rate_per_s": {"100 °C": {"r²SCAN": -15.5, "PBEsol": -10.7, "RPBE": -12.6, "spread": 4.8}, "400 °C": {"r²SCAN": -2.6, "PBEsol": 0.1, "RPBE": -1.0, "spread": 2.7}}, "host_settled_in_another_run_by_eV": {"r²SCAN": 0.51}, "in_r²SCAN": {"start's_distance_from_the_void_Å": 0.3, "at_the_start": {"neighbours": {"Al": {"count": 2, "shortest_Å": 3.3, "mean_Å": 3.33}, "N": {"count": 6, "shortest_Å": 2.11, "mean_Å": 2.29}, "Ti": {"count": 6, "shortest_Å": 2.84, "mean_Å": 3.06}}, "charge_e": 2.2, "volume_Å³": 11.9, "moment_μB": 0.0, "cell's_moment_μB": 1.0, "atoms_near": "N -1.81 -0.43 0.99; N 1.72 -1.00 0.79; N -0.30 1.19 -1.79; N -0.50 -1.94 -1.10; N 0.21 1.56 1.91; N 2.04 1.60 0.05; Ti 2.05 0.60 1.87; Ti 1.36 -2.51 -0.51; Ti -1.23 0.40 2.65; Ti -2.52 -1.04 -1.15; Ti 1.21 2.30 -1.51; Al -0.10 -1.47 -2.96; Al -2.00 2.13 -1.65; N 1.85 -1.46 -2.49; N -3.17 0.78 -1.13; Al 1.47 -2.20 2.34"}, "host_atoms_displaced_over_1_Å_at_the_start": {"Ti": 2}, "rise_in_the_cell's_pressure_on_insertion_GPa": 1.22, "estimated_change_at_a_relaxed_volume_eV": {"solution_energy": 0.05, "barrier": -0.02}, "at_the_top": {"neighbours": {"Al": {"count": 2, "shortest_Å": 3.02, "mean_Å": 3.21}, "N": {"count": 5, "shortest_Å": 1.99, "mean_Å": 2.29}, "Ti": {"count": 6, "shortest_Å": 3.0, "mean_Å": 3.14}}, "charge_e": 2.15, "volume_Å³": 12.7, "moment_μB": 0.1, "cell's_moment_μB": 2.2, "atoms_near": "N -0.40 -1.68 -0.98; N -0.22 1.46 -1.52; N -1.85 0.08 1.13; N 2.06 -0.55 0.78; N 0.62 2.12 1.86; Ti -0.79 0.82 2.78; Al 0.08 -1.13 -2.80; Ti 1.31 2.54 -1.29; Ti 2.95 0.38 -1.05; Ti 2.35 1.07 1.84; Ti 2.16 -2.30 -0.28; Ti -3.13 -0.55 -0.47; N 2.15 -1.12 -2.12; Al -1.91 2.36 -1.51; Al 1.82 -1.74 2.45; N 2.84 2.15 0.02"}, "moving_most_across_the_top": "Ti, 3.2 Å from the guest", "at_the_end": {"neighbours": {"Al": {"count": 3, "shortest_Å": 2.78, "mean_Å": 2.99}, "N": {"count": 5, "shortest_Å": 2.05, "mean_Å": 2.18}, "Ti": {"count": 6, "shortest_Å": 2.81, "mean_Å": 3.51}}, "charge_e": 2.2, "volume_Å³": 12.9, "moment_μB": 0.0, "cell's_moment_μB": 0.5}, "jump_Å": 2.06, "neighbours_left_behind": 5, "other_atoms_that_moved_over_1_Å": ["Ti 2.0", "Ti 1.6", "Ti 1.4", "N 1.4"], "band": [[0.0, 0.0], [0.3, 0.24], [0.4, 0.81], [0.5, 2.04], [0.5, 1.19], [1.3, 1.53], [2.1, 0.77]], "other_bands'_tops_eV": ["2.69", "2.69", "3.13 (unfinished)", "4.26 (unfinished)"], "moved_with_spin": false, "rise_in_the_cell's_pressure_from_start_to_top_GPa": -0.65}, "notes_on_the_results": {"doubts": ["The motion across the top is chiefly that of other atoms, so the barrier of the hopping atom's own step may differ."]}}, {"cell": 1, "solution_energy_eV": {"r²SCAN": -1.21, "PBEsol": -1.56, "RPBE": -1.05}, "barrier_eV": {"r²SCAN": 2.71, "PBEsol": 2.73, "RPBE": 2.65}, "top_over_the_element_eV": {"r²SCAN": 1.49, "PBEsol": 1.17, "RPBE": 1.6}, "end_over_start_eV": {"r²SCAN": 2.14, "PBEsol": 2.16, "RPBE": 2.08}, "log10_of_the_hop's_rate_per_s": {"100 °C": {"r²SCAN": -23.7, "PBEsol": -24.0, "RPBE": -22.9, "spread": 1.1}, "400 °C": {"r²SCAN": -7.1, "PBEsol": -7.3, "RPBE": -6.7, "spread": 0.6}}, "in_r²SCAN": {"start's_distance_from_the_void_Å": 1.2, "at_the_start": {"neighbours": {"Al": {"count": 3, "shortest_Å": 2.64, "mean_Å": 3.07}, "N": {"count": 5, "shortest_Å": 2.09, "mean_Å": 2.22}, "Ti": {"count": 7, "shortest_Å": 2.71, "mean_Å": 3.18}}, "charge_e": 1.82, "volume_Å³": 13.6, "moment_μB": 0.1, "cell's_moment_μB": 0.3, "atoms_near": "N 0.84 1.45 1.24; N 2.04 -0.76 0.06; N -2.03 -0.75 -0.53; N -0.95 1.58 -1.34; N -0.14 -1.36 1.87; Al -1.96 -0.92 1.52; Ti 2.32 0.87 -1.11; Ti 0.34 0.38 2.97; Ti 1.45 -2.54 -0.85; Ti -1.11 -2.07 -1.97; Al -2.73 0.86 -1.34; Ti 1.91 -1.83 1.82; N -1.90 0.40 2.73; Al -0.11 1.58 -3.01; Al -0.99 3.31 -0.66"}, "host_atoms_displaced_over_1_Å_at_the_start": {}, "rise_in_the_cell's_pressure_on_insertion_GPa": 1.63, "estimated_change_at_a_relaxed_volume_eV": {"solution_energy": -0.11, "barrier": 0.01}, "at_the_top": {"neighbours": {"Al": {"count": 3, "shortest_Å": 2.62, "mean_Å": 2.9}, "N": {"count": 5, "shortest_Å": 2.16, "mean_Å": 2.44}, "Ti": {"count": 5, "shortest_Å": 2.57, "mean_Å": 2.97}}, "charge_e": 1.43, "volume_Å³": 15.2, "moment_μB": 0.1, "cell's_moment_μB": 0.8, "atoms_near": "N -1.20 1.77 0.26; N -1.93 -0.69 1.06; N 1.53 1.57 -0.78; N -1.08 0.63 -2.24; Ti -1.08 -2.32 -0.21; Al -0.42 2.17 -1.40; Ti 2.22 0.95 1.04; N 2.00 -0.82 1.86; Al -2.82 0.89 0.40; Ti 1.44 -2.52 1.04; Al 1.43 -2.13 -1.74; Ti -0.59 -1.13 -3.01; Ti 2.89 0.01 -1.63; Al -1.61 -0.73 3.02; N 1.01 1.45 3.07; N -2.00 -2.30 -1.92"}, "moving_most_across_the_top": "the guest", "at_the_end": {"neighbours": {"Al": {"count": 3, "shortest_Å": 2.68, "mean_Å": 2.9}, "N": {"count": 4, "shortest_Å": 2.07, "mean_Å": 2.25}, "Ti": {"count": 6, "shortest_Å": 2.75, "mean_Å": 3.16}}, "charge_e": 1.56, "volume_Å³": 15.2, "moment_μB": 0.2, "cell's_moment_μB": 0.6}, "jump_Å": 2.4, "neighbours_left_behind": 8, "other_atoms_that_moved_over_1_Å": ["Al 1.5"], "band": [[0.0, 0.0], [0.2, 0.28], [0.7, 1.43], [1.3, 2.45], [1.8, 2.68], [2.1, 2.48], [2.2, 2.22], [2.4, 2.11]], "other_bands'_tops_eV": ["2.68", "2.78", "3.40 (unfinished)", "3.64 (unfinished)", "4.11 (unfinished)"], "moved_with_spin": false, "rise_in_the_cell's_pressure_from_start_to_top_GPa": -0.12}}, {"cell": 2, "solution_energy_eV": {"r²SCAN": -0.21, "PBEsol": -0.78, "RPBE": -0.1}, "barrier_eV": {"r²SCAN": 1.85, "PBEsol": 1.91, "RPBE": 1.76}, "top_over_the_element_eV": {"r²SCAN": 1.64, "PBEsol": 1.12, "RPBE": 1.66}, "end_over_start_eV": {"r²SCAN": 1.7, "PBEsol": 1.67, "RPBE": 1.54}, "log10_of_the_hop's_rate_per_s": {"100 °C": {"r²SCAN": -12.1, "PBEsol": -12.9, "RPBE": -10.8, "spread": 2.1}, "400 °C": {"r²SCAN": -0.7, "PBEsol": -1.1, "RPBE": 0.0, "spread": 1.1}}, "in_r²SCAN": {"start's_distance_from_the_void_Å": 1.6, "at_the_start": {"neighbours": {"Al": {"count": 2, "shortest_Å": 2.88, "mean_Å": 3.14}, "N": {"count": 5, "shortest_Å": 2.07, "mean_Å": 2.13}, "Ti": {"count": 7, "shortest_Å": 2.77, "mean_Å": 3.26}}, "charge_e": 2.23, "volume_Å³": 11.8, "moment_μB": 0.0, "cell's_moment_μB": 1.8, "atoms_near": "N -1.38 -0.40 1.50; N 2.01 0.35 0.41; N 0.90 -1.37 -1.34; N -0.32 2.12 -0.27; N -1.61 -0.03 -1.54; Ti -2.35 1.46 -0.08; Al 2.38 -1.61 -0.17; Ti 1.46 2.42 0.78; Ti -0.65 -1.45 -2.48; Ti -2.81 -1.42 -0.48; N 0.80 -2.40 2.10; Al -0.83 -1.83 2.75; Al -1.63 1.55 -2.61; Ti 3.17 0.98 -1.13"}, "host_atoms_displaced_over_1_Å_at_the_start": {"Al": 1, "Ti": 1}, "rise_in_the_cell's_pressure_on_insertion_GPa": 1.62, "estimated_change_at_a_relaxed_volume_eV": {"solution_energy": -0.07, "barrier": -0.01}, "at_the_top": {"neighbours": {"Al": {"count": 4, "shortest_Å": 2.85, "mean_Å": 2.98}, "N": {"count": 6, "shortest_Å": 2.07, "mean_Å": 2.36}, "Ti": {"count": 5, "shortest_Å": 2.78, "mean_Å": 3.25}}, "charge_e": 2.22, "volume_Å³": 12.0, "moment_μB": 0.0, "cell's_moment_μB": 1.7, "atoms_near": "N 1.30 0.23 -1.60; N -1.30 -1.07 -1.24; N 0.64 -0.63 1.97; N -1.35 1.27 1.17; Ti -0.50 0.42 -2.71; N 1.73 -2.18 -0.14; Ti -2.73 0.40 -0.63; N -1.44 1.74 -1.70; Al 2.74 0.62 -0.46; Al 0.70 -2.45 1.34; Al -0.96 0.02 2.80; N 2.06 2.24 0.15; Al 2.20 0.37 2.35; Ti -1.80 2.93 0.06; N -0.84 -3.34 0.98; Ti -0.78 -3.17 -1.48; N -2.42 -1.08 2.42"}, "moving_most_across_the_top": "the guest", "at_the_end": {"neighbours": {"Al": {"count": 4, "shortest_Å": 2.7, "mean_Å": 2.97}, "N": {"count": 5, "shortest_Å": 2.03, "mean_Å": 2.19}, "Ti": {"count": 5, "shortest_Å": 2.84, "mean_Å": 3.24}}, "charge_e": 2.19, "volume_Å³": 12.0, "moment_μB": 0.0, "cell's_moment_μB": 2.0}, "jump_Å": 2.19, "neighbours_left_behind": 7, "other_atoms_that_moved_over_1_Å": [], "band": [[0.0, 0.0], [0.1, 0.21], [0.3, 0.46], [0.8, 0.97], [1.4, 1.68], [1.8, 1.87], [2.2, 1.74]], "other_bands'_tops_eV": ["1.87", "2.51", "3.28 (unfinished)"], "moved_with_spin": false, "rise_in_the_cell's_pressure_from_start_to_top_GPa": 0.16}}, {"cell": 2, "doubts": ["Some of these results are doubtful; see the notes after them."], "solution_energy_eV": {"PBEsol": -1.82, "RPBE": -1.07}, "barrier_eV": {"r²SCAN": 1.31, "PBEsol": 1.48, "RPBE": 1.24}, "top_over_the_element_eV": {"PBEsol": -0.34, "RPBE": 0.17}, "end_over_start_eV": {"r²SCAN": 0.86, "PBEsol": 0.89, "RPBE": 0.89}, "log10_of_the_hop's_rate_per_s": {"100 °C": {"r²SCAN": -4.8, "PBEsol": -7.0, "RPBE": -3.8, "spread": 3.2}, "400 °C": {"r²SCAN": 3.3, "PBEsol": 2.1, "RPBE": 3.9, "spread": 1.8}}, "host_settled_by_eV": {"r²SCAN": 0.87}, "in_r²SCAN": {"start's_distance_from_the_void_Å": 2.1, "at_the_start": {"neighbours": {"Al": {"count": 5, "shortest_Å": 2.73, "mean_Å": 2.94}, "N": {"count": 5, "shortest_Å": 2.09, "mean_Å": 2.13}, "Ti": {"count": 5, "shortest_Å": 3.35, "mean_Å": 3.51}}, "charge_e": null, "moment_μB": 0.0}, "host_atoms_displaced_over_1_Å_at_the_start": {"Al": 6, "N": 11, "Ti": 3}, "rise_in_the_cell's_pressure_on_insertion_GPa": 1.02, "estimated_change_at_a_relaxed_volume_eV": {"solution_energy": 0.05, "barrier": 0.0}, "at_the_top": {"neighbours": {"Al": {"count": 5, "shortest_Å": 2.69, "mean_Å": 2.99}, "N": {"count": 6, "shortest_Å": 2.1, "mean_Å": 2.22}, "Ti": {"count": 5, "shortest_Å": 2.76, "mean_Å": 3.19}}, "charge_e": null, "moment_μB": 0.0, "cell's_moment_μB": 1.1}, "moving_most_across_the_top": "Al, 2.9 Å from the guest", "at_the_end": {"neighbours": {"Al": {"count": 4, "shortest_Å": 2.71, "mean_Å": 2.97}, "N": {"count": 6, "shortest_Å": 2.05, "mean_Å": 2.29}, "Ti": {"count": 6, "shortest_Å": 2.72, "mean_Å": 3.14}}, "charge_e": null, "moment_μB": 0.0, "cell's_moment_μB": 0.6}, "jump_Å": 1.92, "neighbours_left_behind": 6, "other_atoms_that_moved_over_1_Å": ["Al 1.5"], "band": [[0.0, 0.0], [0.2, 0.15], [0.5, 0.44], [0.8, 0.65], [1.0, 0.91], [1.2, 0.89], [1.3, 0.9], [1.4, 1.37], [1.6, 1.2], [1.8, 1.06], [1.9, 0.95]], "other_bands'_tops_eV": ["4.02 (unfinished)", "1.50 (unfinished)"], "moved_with_spin": false, "rise_in_the_cell's_pressure_from_start_to_top_GPa": 0.75}, "notes_on_the_results": {"doubts": ["The host settled by 0.9 eV around this guest, so its cell is no longer quite the one that other guests met."]}}, {"cell": 3, "solution_energy_eV": {"r²SCAN": -1.65, "PBEsol": -2.23, "RPBE": -1.29}, "barrier_eV": {"r²SCAN": 1.36, "PBEsol": 1.18, "RPBE": 1.25}, "top_over_the_element_eV": {"r²SCAN": -0.29, "PBEsol": -1.05, "RPBE": -0.05}, "end_over_start_eV": {"r²SCAN": 0.76, "PBEsol": 1.09, "RPBE": 0.59}, "log10_of_the_hop's_rate_per_s": {"100 °C": {"r²SCAN": -5.5, "PBEsol": -3.1, "RPBE": -3.9, "spread": 2.4}, "400 °C": {"r²SCAN": 2.9, "PBEsol": 4.3, "RPBE": 3.8, "spread": 1.4}}, "in_r²SCAN": {"start's_distance_from_the_void_Å": 1.6, "at_the_start": {"neighbours": {"Al": {"count": 2, "shortest_Å": 3.31, "mean_Å": 3.35}, "N": {"count": 6, "shortest_Å": 2.18, "mean_Å": 2.26}, "Ti": {"count": 7, "shortest_Å": 2.98, "mean_Å": 3.17}}, "charge_e": 2.35, "volume_Å³": 11.6, "moment_μB": 0.0, "cell's_moment_μB": 1.1, "atoms_near": "N 1.44 -0.92 -1.36; N -1.09 0.47 1.84; N -1.76 -1.29 -0.27; N 1.38 -0.90 1.49; N 0.86 2.10 0.09; N -1.83 1.17 -1.27; Ti 0.35 -0.04 2.96; Ti -2.85 0.69 0.55; Ti 2.35 -2.09 0.18; Ti -0.12 2.55 1.88; Ti -1.21 2.96 -0.74; Ti 2.72 1.09 1.52; Al 0.61 -1.54 -2.86; Ti -2.62 -0.57 -1.98; Al 2.96 0.11 -1.67; Al -2.67 -2.00 1.17"}, "host_atoms_displaced_over_1_Å_at_the_start": {"N": 1, "Ti": 5}, "rise_in_the_cell's_pressure_on_insertion_GPa": -0.19, "estimated_change_at_a_relaxed_volume_eV": {"solution_energy": 0.0, "barrier": 0.0}, "at_the_top": {"neighbours": {"Al": {"count": 2, "shortest_Å": 3.17, "mean_Å": 3.22}, "N": {"count": 5, "shortest_Å": 2.05, "mean_Å": 2.28}, "Ti": {"count": 8, "shortest_Å": 2.78, "mean_Å": 3.3}}, "charge_e": 2.13, "volume_Å³": 13.6, "moment_μB": 0.1, "cell's_moment_μB": 1.3, "atoms_near": "N -1.90 -0.45 -0.63; N 1.39 -0.03 -1.62; N -0.97 1.29 1.47; N 1.81 0.00 1.47; N 0.97 -2.48 0.30; Ti 2.57 -1.08 -0.10; Ti 0.42 0.85 2.72; Ti -2.69 1.57 0.17; Ti 1.11 -1.87 2.25; Al -2.84 -1.14 0.81; Al 0.57 -0.64 -3.15; N 0.88 3.22 -0.24; N -2.05 2.09 -1.71; Ti 2.70 1.98 1.21; N -0.49 -2.20 -2.78; Ti -0.11 3.32 1.36"}, "moving_most_across_the_top": "the guest", "at_the_end": {"neighbours": {"Al": {"count": 2, "shortest_Å": 2.72, "mean_Å": 3.03}, "N": {"count": 5, "shortest_Å": 2.03, "mean_Å": 2.24}, "Ti": {"count": 8, "shortest_Å": 2.91, "mean_Å": 3.3}}, "charge_e": 1.91, "volume_Å³": 14.2, "moment_μB": 0.0, "cell's_moment_μB": 1.2}, "jump_Å": 2.45, "neighbours_left_behind": 10, "other_atoms_that_moved_over_1_Å": ["Ti 1.1"], "band": [[0.0, 0.0], [0.2, 0.36], [1.0, 1.36], [1.3, 1.21], [1.5, 0.97], [1.5, 0.65], [1.5, 0.56], [1.6, 0.84], [2.0, 0.83], [2.2, 0.95], [2.5, 0.68]], "band's_warnings": ["neb_end_point"], "other_bands'_tops_eV": ["5.21 (unfinished)", "6.19 (unfinished)", "6.22 (unfinished)"], "moved_with_spin": false, "rise_in_the_cell's_pressure_from_start_to_top_GPa": 0.15}}, {"cell": 3, "solution_energy_eV": {"r²SCAN": -2.08, "PBEsol": -2.58, "RPBE": -1.6}, "barrier_eV": {"r²SCAN": 2.44, "PBEsol": 2.14, "RPBE": 1.94}, "top_over_the_element_eV": {"r²SCAN": 0.36, "PBEsol": -0.45, "RPBE": 0.34}, "end_over_start_eV": {"r²SCAN": 2.09, "PBEsol": 1.91, "RPBE": 1.7}, "log10_of_the_hop's_rate_per_s": {"100 °C": {"r²SCAN": -20.0, "PBEsol": -16.0, "RPBE": -13.3, "spread": 6.7}, "400 °C": {"r²SCAN": -5.1, "PBEsol": -2.9, "RPBE": -1.4, "spread": 3.7}}, "in_r²SCAN": {"start's_distance_from_the_void_Å": 2.4, "at_the_start": {"neighbours": {"Al": {"count": 1, "shortest_Å": 3.05, "mean_Å": 3.05}, "N": {"count": 6, "shortest_Å": 2.03, "mean_Å": 2.17}, "Ti": {"count": 8, "shortest_Å": 2.68, "mean_Å": 3.18}}, "charge_e": 2.22, "volume_Å³": 10.6, "moment_μB": 0.0, "cell's_moment_μB": 0.2, "atoms_near": "N -1.11 0.40 1.65; N -1.37 1.04 -1.28; N 1.72 -1.22 0.39; N -1.08 -1.78 -0.58; N 1.07 1.72 0.80; N 1.60 0.76 -1.58; Ti 0.08 2.51 -0.94; Ti 0.27 -2.65 0.57; Ti 2.89 0.42 0.16; Ti -2.49 -0.65 -1.46; Al -0.08 1.85 2.42; N 0.30 -2.11 2.52; Ti -3.01 0.09 1.54; Ti -0.75 1.05 -3.15; Al -0.84 -0.75 3.23; Ti 2.28 -1.46 2.35"}, "host_atoms_displaced_over_1_Å_at_the_start": {"Ti": 2}, "rise_in_the_cell's_pressure_on_insertion_GPa": -0.06, "estimated_change_at_a_relaxed_volume_eV": {"solution_energy": 0.0, "barrier": -0.03}, "at_the_top": {"neighbours": {"Al": {"count": 4, "shortest_Å": 2.67, "mean_Å": 2.94}, "N": {"count": 5, "shortest_Å": 2.04, "mean_Å": 2.2}, "Ti": {"count": 7, "shortest_Å": 3.24, "mean_Å": 3.43}}, "charge_e": 2.25, "volume_Å³": 12.5, "moment_μB": 0.0, "cell's_moment_μB": 0.5, "atoms_near": "N 1.22 0.68 -1.48; N -1.79 1.08 -0.04; N -0.37 -0.28 2.07; N 0.20 -2.17 0.01; N 0.64 2.45 0.54; Al -0.96 -1.98 1.51; Al -0.87 2.66 -0.66; Al -1.65 1.02 2.18; N -2.60 -1.75 0.72; Ti 2.32 -2.27 0.01; Ti -3.13 -0.56 -0.74; Ti 2.03 2.43 -0.90; Al 1.14 -0.57 3.05; Ti 0.20 1.28 -3.11; N 2.22 -1.64 1.99; Ti 2.61 -0.47 -2.16; N 1.88 -2.26 -1.99"}, "moving_most_across_the_top": "the guest", "at_the_end": {"neighbours": {"Al": {"count": 4, "shortest_Å": 2.66, "mean_Å": 3.0}, "N": {"count": 4, "shortest_Å": 1.99, "mean_Å": 2.06}, "Ti": {"count": 8, "shortest_Å": 3.12, "mean_Å": 3.53}}, "charge_e": 2.21, "volume_Å³": 13.0, "moment_μB": 0.0, "cell's_moment_μB": 0.5}, "jump_Å": 2.84, "neighbours_left_behind": 8, "other_atoms_that_moved_over_1_Å": ["N 2.3", "Al 2.2", "N 1.8"], "band": [[0.0, 0.0], [0.1, 0.28], [0.2, 0.33], [0.1, 0.64], [0.6, 1.6], [1.5, 1.99], [1.6, 1.69], [1.6, 1.72], [1.7, 1.61], [2.5, 2.49], [2.8, 2.17]], "other_bands'_tops_eV": ["2.61 (unfinished)", "3.79 (unfinished)", "4.48 (unfinished)"], "moved_with_spin": false, "rise_in_the_cell's_pressure_from_start_to_top_GPa": 1.03}}], "run_times": ["a search for paths on the learned potential PET-MAD-S 1.6 (121 atoms): 3,806 s on 16 vCPUs (Intel Xeon).", "r²SCAN relaxations and elastic bands in our DFT code, for a guest in a void, 15 runs (121 atoms): 26 to 105 s each on one H100.", "searches for saddles and their ends with a learned potential, and not DFT, 7 runs (121 atoms): 19 to 144 s each on one shared H100.", "searches for lower electronic states, and single points in r²SCAN, PBEsol and RPBE, in our DFT code, 9 runs (120 to 121 atoms): 42 to 193 s each on one H100.", "a search for paths on the learned potential PET-MAD-S 1.6 (121 atoms): 1,231 s on 4 vCPUs (Intel Xeon).", "r²SCAN relaxation of an element's crystal in our DFT code (2 atoms): 15 s on 8 vCPUs (AMD EPYC).", "PBEsol relaxation of an element's crystal in our DFT code (2 atoms): 10 s on 8 vCPUs (AMD EPYC).", "RPBE relaxation of an element's crystal in our DFT code (2 atoms): 11 s on 8 vCPUs (AMD EPYC).", "searches for lower electronic states, and single points in r²SCAN, PBEsol and RPBE, in our DFT code, 2 runs (120 atoms): 34 to 71 s each on one H200."]}